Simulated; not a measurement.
{"formula": "CeSi", "space_group": "Pnma", "property": "a calculation that gave no result", "of": "relaxed structure and ground state", "method": {"name": "LAK", "program": "VASP 6.6.1", "in_general": "The crystal is relaxed with density functional theory in VASP, a plane-wave PAW code, using LAK, a meta-GGA functional, with spin. DFT starts from a learned potential's guess (PET-MAD or PET-OMat) where that lies near the starting structure, and from the starting structure too where the guess goes far. A few collinear magnetic orders are tried wherever a moment survives, and the relaxation keeps the starting symmetry unless such an order lowers it. All this is at 0 K, for perfectly ordered crystals, without zero-point energy, spin–orbit coupling, a Hubbard U or long-range dispersion forces. VASP gives the energies, forces and stresses, and our own optimiser moves the atoms and the cell, with the stress corrected for the finite cutoff."}, "notes": ["Its times may leave out other runs that it had begun."], "structure": {"relaxed_in": null, "starting_structure": "a measured one from the Crystallography Open Database", "before_relaxation": {"space_group": "Pnma", "cell": {"a": 8.3, "b": 3.955, "c": 5.952}, "sites": [["Ce", "4c", 0.1794, 0.25, 0.113], ["Si", "4c", 0.0336, 0.25, 0.6205]]}}, "notes_on_the_results": {"notes": ["The electrons did not reach self-consistency."]}, "run_times": {"this_calculation": ["VASP, LAK single point, 11 runs (8 atoms, light settings): from 3.4 min (120 k-points) to 2.9 h (120 k-points, spin-polarised) on 4 vCPUs (AMD EPYC), summing to 5.0 h.", "VASP, LAK single point, 11 runs (spin-polarised): from 7.9 min (8 atoms, 240 k-points) to 5.2 h (16 atoms, 120 k-points) on 16 vCPUs, summing to 15 h.", "The learned potential PET-OMat, finite-difference Hessian to precondition DFT's relaxation, 6 runs: from 8 s (16 atoms) to 15 s (8 atoms) on 4 vCPUs, summing to 68 s.", "VASP, LAK relaxation, with its SCF unconverged, 3 runs (8 atoms, spin-polarised): from 2.1 h to 4.8 h (both of those: 240 k-points) on 16 vCPUs, summing to 9.4 h.", "VASP, check of an input that wasn't run, unfinished, 3 runs: 1 to 2 s each on 16 vCPUs (AMD EPYC), summing to 5 s.", "VASP, LAK relaxation, 3 runs (8 atoms, spin-polarised): from 15 min to 79 min (both of those: 96 k-points, 4 steps) on 16 vCPUs (AMD EPYC), summing to 2.8 h.", "VASP, LAK relaxation, 2 runs (16 atoms, spin-polarised): 1.9 h (48 k-points, 5 steps) and 5.0 h (120 k-points, 4 steps) on 32 vCPUs (AMD EPYC).", "VASP, LAK single point, with its SCF unconverged (8 atoms, 240 k-points, spin-polarised): 2.2 h on 16 vCPUs (AMD EPYC).", "Together these used 716 vCPU-hours."]}}